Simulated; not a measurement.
{"formula": "KPt3O6", "space_group": "Cmmm", "property": "band gap", "method": {"name": "HSE06, without phonons or spin–orbit coupling", "program": "dft", "known_error": "In our tests HSE06 left no gap in two magnets that are measured to have one of about 1 eV or more."}, "notes": ["The calculation keeps the crystal's symmetry, so it could miss a gap that needs orbitals or charges to order, or atoms to pair.", "Spin–orbit coupling, which is left out, can open a gap in a partly filled 4d or 5d shell.", "The remaining notes are on the crystal's structure and ground state.", "Without a U, r²SCAN can turn an insulating oxide or halide with moments into a metal.", "r²SCAN can give a metal moments that are too large, or that the real one lacks, and can choose the wrong order."], "caution": "The crystal's structure or ground state is in some doubt; see the notes after the results.", "values": {"band_gap_eV": 0.0, "sizes_of_the_largest_moments_within_atomic_spheres_μB": {"O": 0.24, "Pt": 0.12}}, "structure": {"cell": {"a": 7.305, "b": 10.685, "c": 3.116}, "sites": [["K", "2a", 0, 0, 0], ["Pt", "2b", 0.5, 0, 0], ["Pt", "4f", 0.25, 0.25, 0.5], ["O", "4j", 0, 0.1847, 0.5], ["O", "8p", 0.1979, 0.368, 0]], "relaxed_in": "r²SCAN", "starting_structure": "a calculated one, made by putting other elements into a structure from the Materials Project or the Crystallography Open Database and relaxing it with the learned potential PET-OMat"}, "ground_state": {"method": "r²SCAN", "program": "dft", "energy_above_hull_meV_per_atom": 43, "band_gap_eV": 0.0, "band_gap_with_spin_orbit_eV": 0.0, "magnetic_order": "ferrimagnetic", "kind_of_order_is_decided_in_this_method": false}, "notes_on_the_results": {"notes": ["Neither spin has a gap at the Fermi level in HSE06.", "The remaining notes are on the crystal's structure and ground state.", "The magnetic order is undecided, since the lowest states are too close to rank with confidence.", "Spin–orbit coupling takes the ground state's density of states at the Fermi level from 0.15 to 0.24 per eV per atom."]}, "run_times": {"this_property": ["HSE06 single point with band energies (10 atoms, 150 k-points, bands at 10 k-points, spin-polarised): 47 s on 16 vCPUs (Intel Xeon).", "PBEsol+U single point (10 atoms, 24 k-points, spin-polarised): 6 s on 4 vCPUs (AMD EPYC).", "HSE06 single point (10 atoms, 150 k-points, spin-polarised): 18 s on 16 vCPUs (AMD EPYC).", "Together these used 18 vCPU-minutes."]}}